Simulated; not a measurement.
{"formula": "PuO2(O2)·4H2O", "space_group": "C2/c", "property": "band gap", "method": {"name": "HSE06, without phonons or spin–orbit coupling", "program": "dft", "known_error": "We have no test on such magnets, and in our tests on four magnetic dioxides of actinides HSE06 missed the measured gap by 0.3 eV on average."}, "notes": ["HSE06's band edges were sought on its k-mesh, at points where the ground state's bands lie at or near their edges, and where its own levels pointed to a narrower gap. So a place that symmetry doesn't fix is usually taken from those bands, and is only rough.", "Spin–orbit coupling, which is left out, splits a partly filled f shell, and may change this gap markedly.", "Coordinates of k are in the reciprocal axes of the conventional cell.", "The remaining notes are on the crystal's structure and ground state.", "A partly filled 5f shell has several states in r²SCAN, and a calculation can end in one that is up to 0.1 eV per atom above the lowest, with another gap and another ranking of the magnetic orders.", "r²SCAN puts the filled 5f levels of plutonium too high and the empty ones too low, so the real gap may be much wider than r²SCAN's, as it was by 1.5 to 2 eV in our tests of three dioxides.", "r²SCAN+rVV10 can choose the wrong magnetic order, or give one to a crystal that really has none."], "caution": "The crystal's structure or ground state is in some doubt; see the notes after the results.", "structure": {"cell": {"a": 13.894, "b": 6.413, "c": 8.471, "beta": 123.49}, "sites": [["Pu", "4a", 0, 0, 0], ["O", "8f", 0.0241, 0.2549, 0.0934], ["O", "8f", 0.0617, 0.1209, 0.8063], ["O", "8f", 0.1653, 0.4874, 0.9602], ["O", "8f", 0.2027, 0.0817, 0.6674], ["H", "8f", 0.1082, 0.4099, 0.4401], ["H", "8f", 0.1215, 0.3599, 0.8946], ["H", "8f", 0.2485, 0.4476, 0.3814], ["H", "8f", 0.2483, 0.4449, 0.195]], "relaxed_in": "r²SCAN+rVV10", "starting_structure": "a guess, made by putting other elements into another crystal's structure, and relaxing or resizing it with learned potentials"}, "values": {"band_gap_eV": 2.87, "gap_type": "direct", "valence_top_at": "near k = (0, 0.4, 0)", "conduction_bottom_at": "near k = (0, 0.4, 0)", "least_direct_gap_eV": 2.87, "band_gap_with_spin_orbit_eV": null}, "ground_state": {"method": "r²SCAN+rVV10", "program": "dft", "energy_above_hull_meV_per_atom": 16, "band_gap_eV": 1.41, "band_gap_with_spin_orbit_eV": 1.37, "magnetic_order": "ferromagnetic", "kind_of_order_is_decided_in_this_method": false}, "notes_on_the_results": {"notes": ["Both edges belong to the majority spin.", "The conduction bands are as low at the zone-boundary point k = (0.5, 0.5, 0), to within 0.01 eV.", "HSE06 with spin–orbit coupling isn't set up here for magnets. The change that the coupling makes in r²SCAN+rVV10 would leave a gap of 2.84 eV, but what it does to this partly filled shell there needn't hold in HSE06.", "The remaining notes are on the crystal's structure and ground state.", "The ground state's moments on plutonium are the spins alone, without the orbital moments that spin–orbit coupling brings. The real moments on plutonium, and their order, may be quite different, or they may vanish.", "The magnetic order is undecided, since the lowest states are too close to rank with confidence."]}, "run_times": {"this_property": ["HSE06 single point with band energies, 2 runs (34 atoms, 30 k-points, bands at 5 k-points, spin-polarised): 8.7 to 9.6 min each on 16 vCPUs (Intel Xeon).", "PBEsol+U single point, 2 runs (34 atoms, 12 k-points, spin-polarised): 38 to 90 s each on 4 vCPUs (Intel Xeon).", "PBEsol+U search for the lowest filling of the orbitals (34 atoms, 12 k-points, spin-polarised, light settings): 2.1 min on 4 vCPUs (Intel Xeon).", "Together these used 5.2 vCPU-hours."]}}